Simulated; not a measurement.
{"formula": "ZnSiP", "space_group": "C2/m", "property": "effective masses", "method": {"name": "r²SCAN without spin–orbit coupling or phonons, as the bare bands' conductivity masses, averaged over each edge's carriers at 300 K", "program": "The DFT code and BoltzTraP2 26.3.1"}, "notes": ["A carrier's mass is the harmonic mean over directions.", "The distance to the next band is the least at one k-point, among the states within 0.1 eV of the edge.", "Coordinates of k are in the reciprocal axes of the conventional cell."], "caution": "Some of these results are doubtful; see the notes after them.", "structure": {"cell": {"a": 6.854, "b": 3.959, "c": 8.396, "beta": 92.2}, "sites": [["Zn", "4i", 0.2197, 0, 0.3717], ["Si", "4i", 0.1636, 0, 0.9537], ["P", "4i", 0.1156, 0, 0.6831]], "relaxed_in": "r²SCAN", "starting_structure": "a calculated one from the Alexandria database"}, "values": {"electron_mass_mₑ": 0.3, "electron_masses_by_direction_mₑ": {"along b": 0.14, "at 8° from c": 0.64, "at 8° from the normal to the bc plane": 0.9}, "electron_density_of_states_mass_mₑ": 0.63, "effective_density_of_conduction_states_at_300_K_per_cm3": 1.3e+19, "conduction_bottom_at": "near k = (0.88, 0, 0.07)", "distance_to_the_next_conduction_band_eV": 0.23, "hole_mass_mₑ": 0.37, "hole_masses_by_direction_mₑ": {"along b": 0.17, "at 17° from [10−1]": 0.68, "at 21° from the normal to the bc plane": 1.6}, "hole_density_of_states_mass_mₑ": 0.57, "effective_density_of_valence_states_at_300_K_per_cm3": 1.1e+19, "valence_top_at": "zone-boundary point k = (0, 0, 0.5)", "distance_to_the_next_valence_band_eV": 0.14}, "ground_state": {"method": "r²SCAN", "program": "dft", "energy_above_hull_meV_per_atom": 91, "magnetic_order": "none"}, "notes_on_the_results": {"notes": ["The gap of these bands, 0.19 eV, is well under HSE06's with spin–orbit coupling, 0.61, so a light band's mass is probably too light.", "The remaining notes are on the crystal's structure and ground state.", "In r²SCAN, a gap as narrow as this crystal's is often half the real one, or less."], "on_the_method": {"known_error": "These bands' gap is far from HSE06's, which our tests don't cover, and a light band's mass can then be off by a factor of two or more."}}, "run_times": {"this_property": ["r²SCAN single point with band energies, 2 runs (6 atoms, 192 k-points): 10 s (bands at 138 k-points) and 11 s (bands at 265 k-points) on 4 vCPUs (AMD EPYC).", "r²SCAN single point with band energies, 3 runs (6 atoms, 192 k-points): from 5 s (bands at 298 k-points) to 6 s (bands at 320 k-points) on 16 vCPUs (AMD EPYC), summing to 17 s.", "BoltzTraP2, band interpolation and Boltzmann transport (6 atoms, 4 bands, 665 irreducible k-points): 12 s on 4 vCPUs (AMD EPYC).", "Together these used 6.7 vCPU-minutes."]}}